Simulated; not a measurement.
{"formula": "Sc3Ag2In3", "space_group": "P-62m", "property": "plasma frequency and Fermi velocity", "method": {"name": "r²SCAN", "program": "The DFT code and BoltzTraP2 26.3.1", "known_error": "In our tests on 28 metals, its plasma frequencies missed the measured ones by 13% in the median and were mostly too high, most of all in the magnets Fe and FeSn, at 1.7 and 2.6 times the measured."}, "notes": ["BoltzTraP2 interpolated the bands from 120 irreducible k-points. The sums over the Fermi surface are at 300 K, without spin–orbit coupling. The plasma frequency is Drude's, unscreened. All electrons are taken to have one mean free path λ, which isn't calculated. Correlations that make electrons heavier are left out."], "values": {"plasma_frequency_eV": 3.9, "rms_fermi_velocity_1e5_m_per_s": 4.71, "resistivity_times_mean_free_path_1e-16_ohm_m2": 15.9, "lowest_plasma_frequency_eV": 3.07, "highest_plasma_frequency_eV": 5.17, "resistivity_times_mean_free_path_along_best_axis_1e-16_ohm_m2": 9.6, "resistivity_times_mean_free_path_along_worst_axis_1e-16_ohm_m2": 23.7}, "structure": {"cell": {"a": 7.523, "c": 3.49}, "sites": [["Sc", "3f", 0.4052, 0, 0], ["Ag", "2d", "1/3", "2/3", 0.5], ["In", "3g", 0.7613, 0, 0.5]], "relaxed_in": "r²SCAN", "starting_structure": "a calculated one from the Alexandria database"}, "ground_state": {"method": "r²SCAN", "program": "dft", "energy_above_hull_meV_per_atom": 37, "magnetic_order": "none"}, "notes_on_the_results": {"notes": ["The plasma frequency is 3.07 eV in the ab plane and 5.17 along c, with a root mean square of 3.90. On their own k-mesh, these sums have 0.56 states per eV and atom at the Fermi level.", "The resistivity times λ is 23.7 × 10⁻¹⁶ Ω m² in the ab plane and 9.60 along c, with a harmonic mean of 15.9."]}, "run_times": {"this_property": ["r²SCAN single point with band energies, 2 runs (8 atoms, 297 k-points): 19 s (bands at 49 k-points) and 28 s (bands at 120 k-points) on 4 vCPUs (AMD EPYC).", "r²SCAN single point with band energies (8 atoms, 297 k-points, bands at 320 k-points): 18 s on 16 vCPUs (AMD EPYC).", "BoltzTraP2, band interpolation and Boltzmann transport, 2 runs (8 atoms, 8 bands): 9 s (120 irreducible k-points) and 11 s (49 irreducible k-points) on 4 vCPUs (Intel Xeon).", "Together these used 9.3 vCPU-minutes."]}}